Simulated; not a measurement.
{"formula": "FeTe", "space_group": "P4/nmm", "property": "relaxed structure and ground state", "method": {"name": "vdW-DF3-opt2", "program": "VASP 6.6.1", "in_general": "The crystal is relaxed with density functional theory in VASP, a plane-wave PAW code, using vdW-DF3-opt2, a nonlocal van der Waals functional, with spin. DFT starts from a learned potential's guess (PET-MAD or PET-OMat) where that lies near the starting structure, and from the starting structure too where the guess goes far. A few collinear magnetic orders are tried wherever a moment survives, and the relaxation keeps the starting symmetry unless such an order lowers it. All this is at 0 K, for perfectly ordered crystals, without zero-point energy, spin–orbit coupling or a Hubbard U. VASP gives the energies, forces and stresses, and our own optimiser moves the atoms and the cell, with the stress corrected for the finite cutoff.", "caveats": ["This functional's exchange is a GGA's, which makes a magnetic insulator's gap far too narrow, or closes it. In our test rev-vdW-DF2 gave NiCl₂ 1.0 eV, where HSE06 gave 4.2.", "The ground state's runs didn't search the filling of the open d or f shell, so a state of lower energy, perhaps with a gap, may have been missed.", "Real crystals have extra Fe between the layers, as in Fe₁.₀₅Te. It is left out here."]}, "notes": ["This functional's exchange is a GGA's, which makes a magnetic insulator's gap far too narrow, or closes it. In our test rev-vdW-DF2 gave NiCl₂ 1.0 eV, where HSE06 gave 4.2."], "values": {"volume_Å3_per_atom": 21.0, "density_g_per_cm3": 7.25, "formation_energy_eV_per_atom": -0.031, "band_gap_eV": 0.0, "magnetic_order": "ferromagnetic", "net_spin_moment_μB_per_formula_unit": 2.0, "largest_atomic_spin_moment_μB": 2.03}, "structure": {"origin_choice": 2, "cell": {"a": 3.613, "c": 6.434}, "sites": [["Fe", "2a", 0.75, 0.25, 0], ["Te", "2c", 0.25, 0.25, 0.285]], "relaxed_in": "vdW-DF3-opt2", "starting_structure": "a calculated one from the Materials Project", "before_relaxation": {"space_group": "P4/nmm", "origin_choice": 2, "cell": {"a": 3.656, "c": 6.515}, "sites": [["Fe", "2a", 0.75, 0.25, 0], ["Te", "2c", 0.25, 0.25, 0.2797]]}}, "notes_on_the_results": {"notes": ["Relaxed FeTe: space group P4/nmm, 4 atoms in the primitive cell, 21.00 Å³ per atom, 7.25 g/cm³", "Neighbours: Fe has 4 Fe at 2.55 Å and 4 Te at 2.57 Å. Te has 4 Fe at 2.57 Å.", "The strongest bonds, judged by their lengths, form layers, and the shortest contact between those is Te–Te at 3.77 Å.", "Formation energy: −0.031 eV per atom, from ferromagnetic bcc Fe (space group Im-3m) and trigonal Te (space group P3_121).", "Magnetism: ferromagnetic, with a net moment of 2.00 μB per formula unit (μ₀M = 0.556 T). The moments within atomic spheres, whose radii are about 0.4 of each atom's shortest bond and so grow with it, are Fe 2.03, Te −0.05 μB.", "This is the lowest state found from 17 collinear starts. On the structure relaxed from parallel spins, rougher runs with fewer k-points give the states these energies in meV per Fe, by the share of Fe–Fe pairs that are opposed: parallel, 0; none at 2.55 Å, none at 3.61 Å and half at 6.45 Å, +16.7; none at 2.55 Å, none at 3.61 Å and all at 6.45 Å, +33; half at 2.55 Å, half at 3.61 Å and all at 6.45 Å, +36; all at 2.55 Å, none at 3.61 Å and all at 6.45 Å, +180. With each relaxed and with the full k-points, the best other state of short period (half at 2.55 Å, all at 3.61 Å and all at 6.45 Å) lies 19.9 meV per Fe higher. An order that turns over less often, as with two layers up and two down, or unevenly, as with one spin in four, lies closer to parallel spins, at +16.7 meV per Fe in the rougher runs, but isn't counted as the best other state. The list leaves out further states, from +50 up.", "Band gap (vdW-DF3-opt2): none, so it is a metal. The density of states at the Fermi level, averaged over about 0.1 eV, is 0.72 per eV per atom. Its spin polarisation is 22%, in favour of the majority spin."]}, "run_times": {"this_calculation": ["VASP, vdW-DF3-opt2 single point, 18 runs (light settings): from 28 s (4 atoms, 294 k-points) to 2.5 min (8 atoms, 144 k-points, spin-polarised) on 16 vCPUs, summing to 23 min.", "VASP, vdW-DF3-opt2 single point, 3 runs (16 atoms, spin-polarised, light settings): from 3.0 min (72 k-points) to 9.2 min (90 k-points) on 32 vCPUs (AMD EPYC), summing to 15 min.", "The learned potential PET-OMat, finite-difference Hessian to precondition DFT's relaxation, 10 runs: from 10 s to 18 s (both of those: 8 atoms) on 4 vCPUs (AMD EPYC), summing to 2.2 min.", "VASP, vdW-DF3-opt2 relaxation, 8 runs: from 2.2 min (4 atoms, 216 k-points, spin-polarised, 3 steps) to 20 min (8 atoms, 256 k-points, spin-polarised, 7 steps) on 16 vCPUs, summing to 72 min.", "VASP, vdW-DF3-opt2 relaxation, 2 runs (16 atoms, spin-polarised): 15 min (128 k-points, 3 steps) and 17 min (54 k-points, 7 steps) on 32 vCPUs (AMD EPYC).", "VASP, vdW-DF3-opt2 single point with band energies (4 atoms, 1,280 k-points, bands at 148 k-points, spin-polarised): 2.6 min on 16 vCPUs (AMD EPYC).", "Together these used 52 vCPU-hours."]}}